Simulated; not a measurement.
{"formula": "MgMnO4", "space_group": "C222_1", "property": "lattice thermal conductivity", "of": {"temperature_K": 300}, "method": {"name": "harmonic phonons by finite displacements in r²SCAN+U", "program": "Our DFT code for the forces and phonopy 4.13 for the interpolation, with our own scripts for the force constants and sums", "known_error": "In our tests of r²SCAN, 11 of 136 crystals with a measured structure had an imaginary mode, and in 7 crystals whose lowest mode was at 20i to 73i cm⁻¹, VASP's lay within 9 cm⁻¹ of it."}, "notes": ["The electrons are smeared by 0.15 eV, which weakens any anomaly that comes from the Fermi surface.", "r²SCAN can invent an imaginary mode in a magnetic metal: in our test it gave a stable ferromagnet (hcp Co) a large one, in two programs.", "The k-points can move a metal's low modes far: in our tests a denser mesh raised one by half in one metal, and made a large imaginary one real in another.", "The spectrum is that of this magnetic state, and weak moments that the real metal lacks could hide an instability.", "Wavevectors q are in the reciprocal axes of the conventional cell.", "The remaining notes are on the crystal's structure and ground state.", "r²SCAN+U can choose the wrong magnetic order, or give one to a crystal that really has none.", "With a U, an order of the d orbitals can distort a crystal far more than it really does."], "caution": "Some of these results are doubtful; see the notes after them.", "values": {"conductivity_W_per_m_K": null}, "structure": {"cell": {"a": 5.45, "b": 8.261, "c": 6.351}, "sites": [["Mg", "4a", 0.0038, 0, 0], ["Mn", "4b", 0, 0.36, 0.25], ["O", "8c", 0.0004, 0.2482, 0.4577], ["O", "8c", 0.2466, 0.0255, 0.7481]], "relaxed_in": "r²SCAN+U (U = 1.7 eV on Mn)", "starting_structure": "a calculated one, made by putting other elements into a structure from the Materials Project or the Crystallography Open Database and relaxing it with the learned potential PET-OMat"}, "ground_state": {"method": "r²SCAN+U", "program": "our DFT code", "energy_above_hull_meV_per_atom": 256, "magnetic_order": "ferromagnetic"}, "notes_on_the_results": {"notes": ["No conductivity was calculated, since the Boltzmann equation needs every phonon to be real.", "The imaginary modes weren't calculated again with more k-points, although too few can make one where the bands are steep.", "There are imaginary modes at 2 of the 6 wavevectors that were calculated. The lowest calculated mode is 400i cm⁻¹ at q = (1/2, 1/2, 0). It has 93% of its kinetic energy on O. O moves furthest. So the crystal, as calculated, would distort at 0 K. But the noise in the force constants is put at 0.20 eV/Å², far above the usual. With a Hubbard U that can mean that the slightest shifts rearrange the electrons, so that the forces aren't proportional to them. The size of that frequency then means little.", "With a Hubbard U, so large an imaginary mode, beside unusually noisy force constants, may mean that the electrons' calculated state is itself unstable, or nearly so, to an order of charges or orbitals that its cell or symmetry leaves out. It then doesn't show that the real crystal distorts. So none of its frequencies counts as a value.", "Its d or f orbitals are ordered, and how its modes split depends on which of their states the search found.", "The remaining notes are on the crystal's structure and ground state.", "The crystal's structure is within 0.1 Å of space group Cmcm.", "The crystal's relaxation began in space group Cmcm with 12 atoms in the primitive cell, and didn't keep that symmetry.", "The gap depends on the magnetic order: on the k-points of the final runs in r²SCAN+U, an order with opposed spins at +14.9 meV per Mn has a gap of about 0.4 eV, where the given order has none.", "The crystal comes out as a metal with its U, which suits insulators: a U favours moments, and an order of charges or orbitals that would open a gap can be missed."]}, "run_times": {"this_property": ["Our DFT code, r²SCAN+U single point, 85 runs (spin-polarised): from 30 s (12 atoms, 480 k-points) to 3.3 min (24 atoms, 240 k-points) on 16 vCPUs (AMD EPYC), summing to 3.0 h.", "phonopy, phonon spectrum and thermal properties from given force constants (12 atoms): 2 s on 4 vCPUs (AMD EPYC).", "phonopy, phonon density of states from given force constants (12 atoms): 2 s on 4 vCPUs (AMD EPYC).", "Together these used 48 vCPU-hours."]}}